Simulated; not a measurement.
{"formula": "Y4C", "space_group": "P-3m1", "property": "electric field gradients and quadrupole couplings", "method": {"name": "r²SCAN", "program": "dft", "known_error": "In our tests on 74 crystals, none a known magnet or with a U, 83 quadrupole couplings lay typically 10% from the measured ones, but small ones can be far off, and in four salts with nearly degenerate d orbitals Fe's Mössbauer splittings were mostly 1.6 to 3 times too large."}, "notes": ["The gradients are for atoms at rest. Vzz is the tensor's principal value of largest size. A site's number counts its element's sites in the structure's order.", "The gradients are those of the magnetic state, whose order, uneven filling of the orbitals or slight distortion can give a site a gradient or an asymmetry that the structure's symmetry forbids. Where it makes a site's atoms differ, the largest is given.", "The remaining notes are on the crystal's structure and ground state.", "r²SCAN can give a metal moments that are too large, or that the real one lacks, and can choose the wrong order."], "caution": "Some of these results are doubtful; see the notes after them.", "values": {"sites": {"Y1": {"Vzz_1e21_V_per_m2": 2.81, "asymmetry": 0.0}, "Y2": {"Vzz_1e21_V_per_m2": 1.21, "asymmetry": 0.0}, "C": {"Vzz_1e21_V_per_m2": 0.51, "asymmetry": 0.0, "Vzz_axis": "along c"}}}, "structure": {"cell": {"a": 3.584, "c": 12.471}, "sites": [["Y", "2d", "1/3", "2/3", 0.1079], ["Y", "2d", "1/3", "2/3", 0.3863], ["C", "1a", 0, 0, 0]], "relaxed_in": "r²SCAN", "starting_structure": "a calculated one from the Alexandria database"}, "ground_state": {"method": "r²SCAN", "program": "dft", "energy_above_hull_meV_per_atom": 86, "magnetic_order": "ferromagnetic", "kind_of_order_is_decided_in_this_method": false}, "notes_on_the_results": {"notes": ["By Löwdin's projections, C's p orbital along the axis of Vzz holds 1.16 electrons, and the two across it 1.18 each on average. These counts move charge from anions to cations, so they compare only between sites with like neighbours, and to about 0.03 electron. In our tests an imbalance of under 0.2 electron followed the gradient poorly.", "At Y1 and Y2, a coarser mesh of k-points may change the gradient by up to a quarter, or by 0.04 × 10²¹ V/m² where it is small.", "The remaining notes are on the crystal's structure and ground state.", "The magnetic order is undecided, since the lowest states are too close to rank with confidence."]}, "run_times": {"this_property": ["r²SCAN single point with electric field gradients, 2 runs (5 atoms, spin-polarised): 27 s (1,500 k-points) and 43 s (3,549 k-points) on 16 vCPUs (AMD EPYC).", "r²SCAN single point (5 atoms, 1,536 k-points, spin-polarised): 28 s on 16 vCPUs (AMD EPYC).", "Together these used 26 vCPU-minutes."]}}